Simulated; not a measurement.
{"formula": "BaOsTeO6", "space_group": "P312", "property": "Mössbauer parameters", "of": {"nucleus": "189Os"}, "method": {"name": "r²SCAN", "program": "dft", "known_error": "These runs use the DFT code's usual PAW data, as the ground state did."}, "notes": ["The parameters are for atoms at rest. Velocities are for the γ ray of 36.2 keV. The coupling is eQVzz, for the ground level's tabulated quadrupole moment Q of +860 mb (Stone, IAEA, INDC(NDS)-0833, 2021).", "The hyperfine field rests on the calculated magnetic order, leaves out its orbital and dipolar parts, which can be as large, and isn't given as a value. It has hardly been tested at this nucleus, and may be several times off.", "The isomer shift is against a source of ¹⁸⁹Ir, from the density at the nucleus by a straight line that is fitted to the measured shifts of 5 sites. So few sites, none of them in an alloy, make the known error itself unsure, and three of them are complex ions, which we calculated in salts of our own choice. We haven't compared this nucleus's calculated couplings with measured ones.", "Spin–orbit coupling is left out, which can move the gradients at and beside Os and Te. In our tests it moved some heavy elements' by next to nothing, and Bi's in Bi₂Se₃ by over half.", "The gradients are those of the magnetic state, whose order, uneven filling of the orbitals or slight distortion can give a site a gradient or an asymmetry that the structure's symmetry forbids.", "The gradient at Os depends on how its open d shell is filled, which spin–orbit coupling, left out here, can change. In our tests on four salts of Fe with nearly degenerate d orbitals, the splittings were mostly 1.6 to 3 times too large.", "The remaining notes are on the crystal's structure and ground state.", "With spin–orbit coupling a gap in r²SCAN is usually too narrow, so it needn't be nearer the real one than the gap without.", "The magnetic orders were compared without spin–orbit coupling, which is strong on Os, and can change which is lowest.", "r²SCAN can choose the wrong magnetic order, or give one to a crystal that really has none."], "caution": "The crystal's structure or ground state is in some doubt; see the notes after the results.", "values": {"sites": {"Os": {"isomer_shift_mm_per_s": 0.67, "quadrupole_coupling_mm_per_s": -16.13, "Vzz_1e21_V_per_m2": -22.7, "asymmetry": 0, "Vzz_axis": "along c", "contact_hyperfine_field_T": null}}}, "structure": {"cell": {"a": 5.32, "c": 5.744}, "sites": [["Ba", "1a", 0, 0, 0], ["Os", "1d", "1/3", "2/3", 0.5], ["Te", "1f", "2/3", "1/3", 0.5], ["O", "6l", -0.0028, 0.383, 0.6913]], "relaxed_in": "r²SCAN", "starting_structure": "a calculated one from the Alexandria database"}, "ground_state": {"method": "r²SCAN", "program": "dft", "energy_above_hull_meV_per_atom": 38, "magnetic_order": "antiferromagnetic"}, "notes_on_the_results": {"notes": ["At Os the calculation gives a contact hyperfine field of size 82.4 T.", "By Löwdin's projections in the DFT code, Os's d orbitals hold 5.92 electrons, and dxy + dx²−y² − (dxz + dyz)/2 − dz² is −0.42, with z along the axis of Vzz. These counts move charge from anions to cations, so they compare only between sites with like neighbours, and to about 0.03 electron. A positive imbalance makes Vzz more positive, but uneven p orbitals, which aren't counted, often outweigh it.", "The remaining notes are on the crystal's structure and ground state.", "Without a U, the gap in r²SCAN of a compound with moments on an open d shell can be several times too narrow.", "By the formula's charges, its Os has four 5d electrons, and in an octahedron spin–orbit coupling usually leaves such an ion with no moment (J = 0). So the real crystal may well have no moments on Os, and no order of them. In our tests K₂OsBr₆ and Ba₂YIrO₆ kept their moments even with the coupling, though both are really non-magnetic (Warzanowski et al., doi:10.1103/PhysRevB.108.125120, 2023; and Hammerath et al., arXiv:1707.06027, 2017)."]}, "run_times": {"this_property": ["r²SCAN single point with electric field gradients (18 atoms, 196 k-points, spin-polarised): 56 s on 4 vCPUs (Intel Xeon).", "r²SCAN single point (18 atoms, 196 k-points, spin-polarised): 27 s on 16 vCPUs (Intel Xeon).", "Together these used 11 vCPU-minutes."]}}